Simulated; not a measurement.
{"formula": "Cs2Rb5Au3O2", "space_group": "I4/mmm", "property": "orbital make-up of the electronic states", "method": {"name": "r²SCAN, with Löwdin's projections of the states", "program": "our DFT code", "known_error": "In our tests on 61 crystals, our DFT code and VASP agreed within 0.05 eV on a centre and 1 point on a share nine times in ten, but another choice of orbitals often changes a share by 10 to 60% of itself, and typically moves a centre by 0.1 eV, or by 0.3 for an early metal's d and 0.7 for a metal's p."}, "notes": ["Our DFT code projects the states on free atoms' orbitals, made orthogonal by Löwdin's method, and our own script averages over energy, so counts and shares are approximate.", "A shell's centre is the mean energy of the middle 80% of its filled states, over all its element's atoms, and its marks are the means around their 10% and 90% points. Its count includes its share of the bonds, so a formally empty shell has one too.", "What a shell has below the lowest energy that is counted, as in the 2s bands of N, O and F, is left out, so its count can be short.", "Energies are from the valence-band top, and states are counted down to −12 eV, or −17 for Cs 5p and Rb 4p. A shell may have gaps between its marks, so its centre is a mean and needn't be a level. Weight in a distant band can pull a mark far out, and the centre too.", "The shares of the highest filled and the lowest empty state are means over any states that are degenerate with them. Those within 0.3 eV can differ, since a flatter band nearby can outweigh that state.", "The empty d shell of Cs isn't projected on, so the other atoms' shares take in part of that weight.", "These states are calculated without spin–orbit coupling, which would split Au 5d, Cs 5p and Rb 4p.", "The remaining notes are on the crystal's structure and ground state.", "In an intermetallic compound, boride, carbide or silicide of a transition metal, the gap in r²SCAN can be too wide as well as too narrow."], "caution": "Some of these results are doubtful; see the notes after them.", "structure": {"cell": {"a": 5.532, "c": 28.686}, "sites": [["Cs", "4e", 0, 0, 0.1918], ["Rb", "2a", 0, 0, 0], ["Rb", "8g", 0, 0.5, 0.094], ["Au", "2b", 0, 0, 0.5], ["Au", "4e", 0, 0, 0.3235], ["O", "4e", 0, 0, 0.0972]], "relaxed_in": "r²SCAN", "starting_structure": "a calculated one from the Alexandria database"}, "values": {"filled_shells": {"Cs 5p": {"electrons_per_atom": 6.0, "centre_eV": -9.29, "lower_mark_eV": -9.5, "upper_mark_eV": -9.0}, "Rb 4p": {"electrons_per_atom": 6.0, "centre_eV": -11.52, "lower_mark_eV": -12.0, "upper_mark_eV": -11.0}, "Au 5d": {"electrons_per_atom": 10.0, "centre_eV": -3.36, "lower_mark_eV": -3.6, "upper_mark_eV": -3.2}, "O 2p": {"electrons_per_atom": 5.4, "centre_eV": -0.47, "lower_mark_eV": -0.9, "upper_mark_eV": -0.1}}, "shares_within_0.3_eV_of_the_valence_band_top_percent": {"O 2p": 91, "the rest": 9}, "shares_within_0.3_eV_of_the_conduction_band_bottom_percent": {"O 2p": 3, "the rest": 96}, "shares_of_the_highest_filled_state_percent": {"O 2p": 94, "the rest": 6}, "shares_of_the_lowest_empty_state_percent": {"O 2p": 3, "the rest": 97}}, "ground_state": {"method": "r²SCAN", "program": "our DFT code", "energy_above_hull_meV_per_atom": 12, "magnetic_order": "none"}, "notes_on_the_results": {"notes": ["The highest energy at which Cs 5p holds most of the states is −8.93 eV, and the next band begins 5.25 eV above that. The highest energy at which Rb 4p holds most of the states is −10.88 eV, and the next band begins 1.40 eV above that.", "The rest of the states lies in shells that aren't named, such as most elements' outer s, or in no orbital, as between the atoms. At the conduction-band bottom it is so large that the named shells are a poor description. Most metals' empty p shells aren't projected on, so their neighbours' counts and shares take in part of that weight."]}, "run_times": {"this_property": ["Our DFT code, r²SCAN single point with density of states (12 atoms, 6×6×6 k-mesh, 10×10×10 k-mesh for the density of states): 57 s on 16 vCPUs (Intel Xeon)."]}}